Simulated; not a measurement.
{"formula": "CsRh5S8", "space_group": "C2/m", "property": "relaxed structure and formation energy", "method": {"name": "r²SCAN", "program": "dft", "known_error": "On compounds other than oxides and halides in our tests, it missed measured formation enthalpies by 0.06 eV per atom and volumes by 1.6% on average. Its competing phases and elements may have used any of our builds. Put on one zero, their energies agreed within 0.13 meV per atom in nine of ten, but about one magnetic run in fifty ended in another state."}, "notes": ["A learned potential took the relaxation's first steps, and DFT finished it. No distortion of lower symmetry was looked for, except any that an order of spins or orbitals brings, so the crystal may be unstable against one.", "The hull is built from a list of measured and predicted phases of these elements, in the same method. Most of those were relaxed by a learned potential and then loosely by DFT, which in a few left the potential's cell as it was.", "In our tests the cohesive energies of 22 transition metals missed by 0.4 eV per atom on average, and a compound carries its elements' errors in proportion.", "A label such as Rh1 counts that element's sites, in the structure's order.", "The formation energy is relative to bcc Cs, fcc Rh and orthorhombic S₈.", "Our list of phases has no other structure of this formula, so none was compared."], "caution": "Some of these results are doubtful; see the notes after them.", "values": {"formation_energy_eV_per_atom": -0.709, "energy_above_hull_meV_per_atom": 0, "cohesive_energy_eV_per_atom": 4.39, "band_gap_eV": 0.64, "gap_is_direct": false, "least_direct_gap_eV": 1.0, "density_g_per_cm3": 5.6, "volume_Å3_per_atom": 19.14, "magnetic_order": "none", "dimensions_of_bonding": 3, "is_polar": false, "nearest_neighbours_Å": {"Rh–S": 2.31, "Cs–S": 3.42}, "neighbours": {"Cs": "10 S (4 at 3.42, 4 at 3.70 and 2 at 3.81 Å) and 2 Cs at 3.53 Å", "Rh1": "6 S (4 at 2.36 and 2 at 2.40 Å) [RhS₆ octahedron, angles 83 to 97°]", "Rh2 and Rh3": "6 S at 2.31 to 2.54 Å and 1 Rh at 2.98 Å [RhS₆ octahedron, angles 84 to 100°]", "S1": "4 Rh (1 at 2.31, 2 at 2.36 and 1 at 2.43 Å) and 1 Cs at 3.81 Å", "S2": "5 Rh (1 at 2.41, 2 at 2.51 and 2 at 2.54 Å)", "S3 and S4": "3 Rh at 2.32 to 2.40 Å and 2 Cs at 3.42 to 3.70 Å"}, "lowest_mixture_of_other_formulas": [{"formula": "CsRh3S5", "space_group": "C2/m", "share_of_atoms": 0.643, "formation_energy_eV_per_atom": -0.748, "structure_is_by_analogy": true}, {"formula": "Rh2S3", "space_group": "Pbcn", "share_of_atoms": 0.357, "formation_energy_eV_per_atom": -0.626, "structure_is_from": "the Materials Project"}], "energy_above_that_mixture_meV_per_atom": -5}, "structure": {"cell": {"a": 18.174, "b": 3.527, "c": 8.685, "beta": 105.73}, "sites": [["Cs", "2a", 0, 0, 0], ["Rh", "2d", 0, 0.5, 0.5], ["Rh", "4i", 0.1599, 0, 0.4728], ["Rh", "4i", 0.2028, 0, 0.8289], ["S", "4i", 0.0778, 0, 0.6349], ["S", "4i", 0.2619, 0, 0.3444], ["S", "4i", 0.323, 0, 0.0162], ["S", "4i", 0.412, 0, 0.6622]], "relaxed_in": "r²SCAN", "before_relaxation": {"source": "a calculated one from the Alexandria database", "space_group": "C2/m", "cell": {"a": 18.345, "b": 3.563, "c": 8.694, "beta": 106.03}, "sites": [["Cs", "2a", 0, 0, 0], ["Rh", "2d", 0, 0.5, 0.5], ["Rh", "4i", 0.1597, 0, 0.4708], ["Rh", "4i", 0.2022, 0, 0.8276], ["S", "4i", 0.078, 0, 0.6323], ["S", "4i", 0.2626, 0, 0.3464], ["S", "4i", 0.3224, 0, 0.0167], ["S", "4i", 0.4125, 0, 0.6634]]}}, "notes_on_the_results": {"notes": ["With a gap as narrow as this crystal's, r²SCAN can put the wrong valley lowest, as it does in Ge.", "Through its 6 S, Rh1 shares edges with 6 Rh, and corners with 4 Rh (Rh–S–Rh 132°). Through its 6 S, Rh2 shares a face with 1 Rh, edges with 6 Rh, and corners with 4 Rh (Rh–S–Rh 129 to 132°). Through its 6 S, Rh3 shares a face with 1 Rh, edges with 4 Rh, and corners with 6 Rh (Rh–S–Rh 129 to 132°). That count leaves out Cs.", "The relaxed crystal is itself among the listed phases, one from Alexandria.", "No moments survive from a start with parallel spins.", "The band gap is indirect, from the zone-boundary point k = (1, 0, −0.5) to a point near k = (0.4, 0.4, 0.33). The least direct gap lies at a point near k = (0.18, 0.22, −0.23). Here k is in the reciprocal axes of the conventional cell.", "At its size, the gap in r²SCAN is typically 20 to 40% too narrow, by our tests, and can be under half the real one."]}, "run_times": {"relaxation_and_ground_state": ["The learned potential PET-MAD, first guess at the structure, which DFT may not use (14 atoms): 18 s on 4 vCPUs (AMD EPYC).", "r²SCAN single point (14 atoms, 60 k-points, spin-polarised): 27 s on 4 vCPUs (Intel Xeon).", "r²SCAN single point (14 atoms, 192 k-points): 8 s on 16 vCPUs (AMD EPYC).", "r²SCAN relaxation (14 atoms, 80 k-points, 7 steps): 11 s on 16 vCPUs (AMD EPYC).", "r²SCAN single point with band energies, 3 runs (14 atoms, 96 k-points): from 5 s (bands at 30 k-points) to 15 s (bands at 157 k-points) on 16 vCPUs (AMD EPYC), summing to 29 s.", "Together these used 16 vCPU-minutes."]}}